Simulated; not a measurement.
{"formula": "C18H42B20", "space_group": "P-1", "property": "Bader charges", "method": {"name": "r²SCAN+rVV10, with Bader's analysis of the density", "program": "our DFT code", "known_error": "In our tests on over 100 crystals, our DFT code's and VASP's mean charges of an element differed by 0.01 e in the median, and by about 0.3 e at most, in perchlorates, where our DFT code's match a calculation with all the electrons."}, "notes": ["Sites are numbered by element in the order of the structure's list, and are given only where an element's atoms differ by 0.05 e or more.", "A Bader charge is not an oxidation state: in a salt it's usually smaller, and in an alloy it also counts how the atoms share the space.", "Our own script averages the atoms' charges, and gives any maximum of the density on a bond between two like atoms of a non-metal or metalloid to those atoms.", "The remaining notes are on the crystal's structure and ground state.", "In a crystal of molecules, the gap in r²SCAN+rVV10 was typically 35 to 45% narrower than by G₀W₀ in our tests."], "values": {"mean_charges_e": {"C": -0.39, "H": -0.28, "B": 0.93}, "charges_of_unlike_sites_e": {"C1": -1.73, "C2": -1.65, "C3": -0.12, "C4": -0.19, "C5": 0.11, "C6": 0.03, "C7": -0.02, "C8": 0.03, "C9": 0.04, "H1": -0.59, "H2": -0.59, "H3": 0.05, "H4": -0.59, "H5": 0.05, "H6": -0.59, "H7": -0.59, "H8": 0.0, "H9": -0.59, "H10": -0.01, "H11": -0.59, "H12": -0.01, "H13": 0.01, "H14": -0.59, "H15": 0.01, "H16": -0.59, "H17": -0.59, "H18": -0.01, "H19": 0.0, "H20": 0.01, "H21": 0.0}, "mean_basin_volumes_Å3": {"C": 10.0, "H": 9.0, "B": 5.6}}, "structure": {"cell": {"a": 7.067, "b": 9.966, "c": 10.715, "alpha": 80.83, "beta": 73.56, "gamma": 80.27}, "sites": [["C", "2i", 0.0097, 0.0355, 0.0557], ["C", "2i", 0.0542, 0.1809, 0.2822], ["C", "2i", 0.0809, 0.2472, 0.3835], ["C", "2i", 0.1169, 0.3042, 0.4637], ["C", "2i", 0.1659, 0.3779, 0.554], ["C", "2i", 0.3497, 0.3111, 0.6009], ["C", "2i", 0.3715, 0.548, 0.1919], ["C", "2i", 0.4015, 0.4061, 0.6807], ["C", "2i", 0.4175, 0.6499, 0.2678], ["H", "2i", 0.0267, 0.818, 0.2121], ["H", "2i", 0.0381, 0.3992, 0.1262], ["H", "2i", 0.0377, 0.3925, 0.639], ["H", "2i", 0.1579, 0.9895, 0.5658], ["H", "2i", 0.1912, 0.4814, 0.5055], ["H", "2i", 0.2192, 0.7497, 0.9908], ["H", "2i", 0.2207, 0.207, 0.9047], ["H", "2i", 0.2394, 0.5861, 0.1567], ["H", "2i", 0.2817, 0.9667, 0.3304], ["H", "2i", 0.2728, 0.43, 0.7633], ["H", "2i", 0.3078, 0.7226, 0.6929], ["H", "2i", 0.2892, 0.6755, 0.35], ["H", "2i", 0.3213, 0.2125, 0.659], ["H", "2i", 0.3383, 0.9896, 0.8017], ["H", "2i", 0.3464, 0.4503, 0.2526], ["H", "2i", 0.3675, 0.9378, 0.032], ["H", "2i", 0.4008, 0.2078, 0.1406], ["H", "2i", 0.4269, 0.5044, 0.62], ["H", "2i", 0.4433, 0.7466, 0.2048], ["H", "2i", 0.475, 0.2894, 0.5162], ["H", "2i", 0.496, 0.5272, 0.1065], ["B", "2i", 0.0288, 0.9377, 0.2004], ["B", "2i", 0.0341, 0.2795, 0.1379], ["B", "2i", 0.0831, 0.9541, 0.6769], ["B", "2i", 0.1169, 0.8032, 0.9222], ["B", "2i", 0.1459, 0.1708, 0.0157], ["B", "2i", 0.173, 0.7937, 0.753], ["B", "2i", 0.1804, 0.0196, 0.2608], ["B", "2i", 0.189, 0.9473, 0.8084], ["B", "2i", 0.2351, 0.0103, 0.0917], ["B", "2i", 0.2528, 0.164, 0.1462]], "relaxed_in": "r²SCAN+rVV10", "starting_structure": "a measured one from the Crystallography Open Database"}, "ground_state": {"method": "r²SCAN+rVV10", "program": "our DFT code", "energy_above_hull_meV_per_atom": 125, "magnetic_order": "none"}, "notes_on_the_results": {"notes": ["The basins leave out 6% of the cell, where the density is under 0.001 electrons per bohr³.", "The remaining notes are on the crystal's structure and ground state.", "Its volume ends 5% smaller than in the measured structure from which it began. The calculation leaves out thermal and zero-point expansion."]}, "run_times": {"this_property": ["Our DFT code, r²SCAN+rVV10 single point with Bader charges (80 atoms, 60 k-points): 77 s on 16 vCPUs (AMD EPYC)."]}}